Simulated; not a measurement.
{"formula": "RbCoBr2F", "space_group": "P2_1/m", "property": "electric field gradients and quadrupole couplings", "method": {"name": "r²SCAN+U+rVV10 (U = 2.3 eV on Co)", "program": "dft", "known_error": "In our tests on 74 crystals, none a known magnet or with a U, 83 quadrupole couplings lay typically 10% from the measured ones, but small ones can be far off, and in four salts with nearly degenerate d orbitals Fe's Mössbauer splittings were mostly 1.6 to 3 times too large."}, "notes": ["The gradients are for atoms at rest. Vzz is the tensor's principal value of largest size. A coupling is the size of eQVzz/h, for the isotope's tabulated quadrupole moment Q (Stone, IAEA, INDC(NDS)-0833, 2021). A site's number counts its element's sites in the structure's order.", "The gradients are those of the magnetic state, whose order, uneven filling of the orbitals or slight distortion can give a site a gradient or an asymmetry that the structure's symmetry forbids. Where it makes a site's atoms differ, the largest is given. An NQR line leaves out the hyperfine field of that order, which would split it.", "The remaining notes are on the crystal's structure and ground state.", "In our tests on five chlorides and bromides, the gap in r²SCAN with a U was up to 1.5 eV too narrow. We have tested no fluoride, whose gap may be several eV too narrow.", "r²SCAN+U+rVV10 can choose the wrong magnetic order, or give one to a crystal that really has none."], "caution": "Some of these results are doubtful; see the notes after them.", "values": {"sites": {"Rb": {"Vzz_1e21_V_per_m2": 3.86, "asymmetry": 0.77, "isotope": "87Rb", "quadrupole_coupling_size_MHz": 12.5, "highest_NQR_line_MHz": 6.81}, "Co": {"Vzz_1e21_V_per_m2": -8.53, "asymmetry": 0.69, "isotope": "59Co", "quadrupole_coupling_size_MHz": 86.6, "highest_NQR_line_MHz": 17.6}, "Br1": {"Vzz_1e21_V_per_m2": -14.4, "asymmetry": 0.92, "Vzz_axis": "at 84° to its shortest bond (to Co)", "isotope": "79Br", "quadrupole_coupling_size_MHz": 108, "highest_NQR_line_MHz": 61.1}, "Br2": {"Vzz_1e21_V_per_m2": -4.28, "asymmetry": 0.75, "Vzz_axis": "at 80° to its shortest bond (to Co)", "isotope": "79Br", "quadrupole_coupling_size_MHz": 31.9, "highest_NQR_line_MHz": 17.4}, "F": {"Vzz_1e21_V_per_m2": 7.12, "asymmetry": 0.57}}}, "structure": {"cell": {"a": 7.676, "b": 3.997, "c": 8.379, "beta": 106.87}, "sites": [["Rb", "2e", 0.1315, 0.25, 0.3289], ["Co", "2e", 0.3534, 0.25, 0.8127], ["Br", "2e", 0.5912, 0.25, 0.3613], ["Br", "2e", 0.701, 0.25, -0.0172], ["F", "2e", 0.1006, 0.25, 0.6907]], "relaxed_in": "r²SCAN+U+rVV10 (U = 2.3 eV on Co)", "starting_structure": "a calculated one from the Alexandria database"}, "ground_state": {"method": "r²SCAN+U+rVV10", "program": "dft", "energy_above_hull_meV_per_atom": 67, "magnetic_order": "antiferromagnetic"}, "notes_on_the_results": {"notes": ["By Löwdin's projections, Br1's p orbital along the axis of Vzz holds 1.95 electrons, and the two across it 1.84 each on average; Br2's p orbital along the axis of Vzz holds 1.88 electrons, and the two across it 1.86 each on average. These counts move charge from anions to cations, so they compare only between sites with like neighbours, and to about 0.03 electron. In our tests an imbalance of under 0.2 electron followed the gradient poorly.", "Where the asymmetry is near 1, Vzz's sign and axis say little.", "The remaining notes are on the crystal's structure and ground state.", "The electrons with a U may settle in several states, and this is the lowest that a search found in this cell."]}, "run_times": {"this_property": ["r²SCAN+U+rVV10 single point with electric field gradients (20 atoms, 84 k-points, spin-polarised): 25 s on 16 vCPUs (Intel Xeon).", "r²SCAN+U+rVV10 single point (20 atoms, 84 k-points, spin-polarised): 41 s on 16 vCPUs (Intel Xeon).", "Together these used 18 vCPU-minutes."]}}